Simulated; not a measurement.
{"formula": "Cs2ReI2Cl4", "space_group": "I4/mmm", "property": "magnetic ground state among collinear orders", "method": {"name": "r²SCAN+rVV10", "program": "dft", "known_error": "On insulators without a U in our tests, it told rightly whether a magnet has a net moment or is an antiferromagnet in 124 of 135, missed measured ordered moments by 0.4 μB on average, and gave an order to 9 of 22 that really have none. Its competing phases and elements may have used any of our builds. Put on one zero, their energies agreed within 0.13 meV per atom in nine of ten, but about one magnetic run in fifty ended in another state."}, "notes": ["The moments are spins alone, and a site's is that within a sphere whose radius is about 0.4 of its atom's shortest bond. That holds only a third to three quarters of a 4d or 5d ion's spin.", "The values with spin–orbit coupling rest on a further run, with no atom moved and the spins started along c. All the others leave it out.", "Without a U, the gap in r²SCAN+rVV10 of a compound with moments on an open d shell can be several times too narrow.", "With spin–orbit coupling a gap in r²SCAN+rVV10 is usually too narrow, so it needn't be nearer the real one than the gap without.", "The magnetic orders were compared without spin–orbit coupling, which is strong on Re, and can change which is lowest."], "caution": "Some of these results are doubtful; see the notes after them.", "structure": {"cell": {"a": 7.815, "c": 9.826}, "sites": [["Cs", "4d", 0, 0.5, 0.25], ["Re", "2a", 0, 0, 0], ["I", "4e", 0, 0, 0.2785], ["Cl", "8h", 0.2142, 0.2142, 0]], "relaxed_in": "r²SCAN+rVV10", "starting_structure": "a calculated one from the Alexandria database"}, "values": {"magnetic_order": "antiferromagnetic", "kind_of_order_is_decided_in_this_method": true, "net_moment_μB_per_formula_unit": 0.0, "site_moments_μB": {"Re": [1.82, -1.82], "Cl": [0.05, -0.05]}, "with_spin_orbit": {"sizes_of_spin_moments_μB": {"Re": 1.78}}, "without_it_on_the_same_k_points": {"sizes_of_spin_moments_μB": {"Re": 1.82}}, "list_of_orders": [{"order": "the ground state's order (spins opposed in all of the Re–Re pairs at 7.39 Å)", "energy_meV_per_magnetic_atom": -15.4}, {"order": "spins opposed in half of the Re–Re pairs at 7.39 Å", "energy_meV_per_magnetic_atom": -8.6}, {"order": "parallel spins", "energy_meV_per_magnetic_atom": 0}, {"order": "no moments", "energy_meV_per_magnetic_atom": 1343}]}, "ground_state": {"method": "r²SCAN+rVV10", "program": "dft", "energy_above_hull_meV_per_atom": 15}, "notes_on_the_results": {"notes": ["By their coarse meshes of k-points, the list's energies can be several meV off.", "Spins are opposed in all of the Re–Re pairs at 7.39 Å and in none at 7.82 Å. The spins form alternating (001) layers, 4.9 Å apart. With its spins parallel, the net moment is 3.00 μB per formula unit, which counts the spin outside the spheres too.", "This is the lowest state found from four collinear starts. The list's distances and energies, per Re, are from rougher runs with fewer k-points, on the structure relaxed from parallel spins. With the full k-points, and relaxed only where that promised a gain, this state lies 15.7 meV per Re below parallel spins. Relaxing this order promised next to no gain, so its structure is the one to which the parallel start relaxed. In the list, the state at +1343 is a metal."]}}